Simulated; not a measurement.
{"formula": "BaSO4", "space_group": "Pnma", "property": "Seebeck coefficient against doping and temperature", "of": {"carriers": "holes"}, "method": {"name": "Boltzmann equation at a constant relaxation time, on HSE06's bands with spin–orbit coupling, as our own script fitted them to its levels and r²SCAN's", "program": "The DFT code and BoltzTraP2 26.3.1", "known_error": "In our only tests with gaps over 1 eV in r²SCAN, on three oxides and TiCoSb, whose gaps reach 2.2 eV, it fell short of all 14 measured coefficients, typically by a third. Our checks add no k-points between the lines that a note describes, so a value can occasionally be off by several times what they show, above all where many bands cross near an edge, as in a supercell."}, "notes": ["Each mass is that of one parabolic band with as many holes and the same conductivity or Seebeck coefficient.", "The values without an axis are for grains of all orientations side by side.", "While one sign of carrier conducts, the coefficient depends on how the relaxation time changes with energy, and not on its length. The second set of values has scattering in proportion to the density of states, which in doped crystals missed measurements by more, nearly always falling short, and sometimes had the wrong sign.", "Doping only moves the Fermi level in the static crystal's bands, which is crude at 10²¹ per cm³. Phonon drag and polarons are left out, and whether the crystal can be so doped or so heated isn't calculated.", "The remaining notes are on the crystal's structure and ground state.", "The gap in r²SCAN is typically 20 to 30% too narrow, by our tests."], "caution": "Some of these results are doubtful; see the notes after them.", "values": {"net_doping_per_cm3": [1e+18, 1e+19, 1e+20, 1e+21], "seebeck_coefficient_microvolt_per_K": {"300 K": [773, 575, 378, 190], "600 K": [865, 666, 468, 273], "900 K": [910, 712, 513, 316]}, "seebeck_coefficient_with_scattering_by_density_of_states_microvolt_per_K": {"300 K": [707, 508, 311, 123], "600 K": [819, 620, 422, 230], "900 K": [885, 686, 488, 294]}, "seebeck_coefficient_by_axis_microvolt_per_K": {"a": {"300 K": [825, 627, 429, 233], "600 K": [878, 679, 481, 282], "900 K": [910, 712, 513, 315]}, "b": {"300 K": [768, 569, 372, 185], "600 K": [870, 672, 474, 279], "900 K": [918, 720, 522, 325]}, "c": {"300 K": [759, 561, 364, 175], "600 K": [851, 652, 454, 259], "900 K": [897, 699, 501, 304]}}, "conductivity_over_relaxation_time_1e18_per_ohm_m_s": {"300 K": [0.0031, 0.031, 0.31, 2.6], "600 K": [0.0017, 0.017, 0.17, 1.6], "900 K": [0.0013, 0.013, 0.13, 1.3]}, "conductivity_over_relaxation_time_by_axis_1e18_per_ohm_m_s": {"a": {"300 K": [0.0014, 0.014, 0.14, 1.4], "600 K": [0.001, 0.01, 0.1, 0.97], "900 K": [0.00079, 0.0079, 0.078, 0.77]}, "b": {"300 K": [0.0044, 0.043, 0.43, 3.6], "600 K": [0.0024, 0.024, 0.24, 2.2], "900 K": [0.0019, 0.019, 0.19, 1.8]}, "c": {"300 K": [0.0036, 0.036, 0.35, 2.9], "600 K": [0.0018, 0.017, 0.17, 1.6], "900 K": [0.0013, 0.013, 0.12, 1.2]}}, "fermi_level_below_the_valence_band_top_eV": {"300 K": [-0.18, -0.12, -0.06, 0.0], "600 K": [-0.42, -0.3, -0.19, -0.06], "900 K": [-0.68, -0.5, -0.32, -0.14]}, "conductivity_mass_in_electron_masses": {"300 K": [9.0, 9.0, 9.2, 11], "600 K": [17, 17, 17, 18], "900 K": [22, 22, 22, 22]}, "seebeck_mass_in_electron_masses": {"300 K": [8.7, 8.7, 8.7, 8.8], "600 K": [8.9, 8.9, 8.9, 8.8], "900 K": [8.4, 8.4, 8.4, 8.3]}, "highest_power_factor_over_relaxation_time_1e10_W_per_m_K2_s": {"300 K": 9.4, "600 K": 12, "900 K": 13}, "doping_at_that_power_factor_per_cm3": {"300 K": 1e+21, "600 K": 1e+21, "900 K": 1e+21}, "seebeck_coefficient_at_that_power_factor_microvolt_per_K": {"300 K": 190, "600 K": 273, "900 K": 316}, "gap_of_these_bands_eV": 8.12}, "structure": {"cell": {"a": 8.905, "b": 5.454, "c": 7.177}, "sites": [["Ba", "4c", 0.1845, 0.25, 0.1578], ["S", "4c", 0.0635, 0.25, 0.6906], ["O", "4c", 0.1851, 0.25, 0.5502], ["O", "4c", 0.4135, 0.25, 0.8941], ["O", "8d", 0.0807, 0.0291, 0.8115]], "relaxed_in": "r²SCAN", "starting_structure": "a measured one from the Crystallography Open Database"}, "ground_state": {"method": "r²SCAN", "program": "dft", "energy_above_hull_meV_per_atom": 0, "magnetic_order": "none"}, "notes_on_the_results": {"notes": ["The holes are so heavy that they may hop rather than move in bands, which the calculation assumes.", "The bands are r²SCAN's, corrected by a fit to HSE06's own levels at 36 k-points. Near the edges the fit misses a point that is left out of it by about 4 meV, on average.", "The bands have a gap of 8.12 eV, against a gap of 7.02 eV in r²SCAN with spin–orbit coupling.", "Within 0.3 eV of their top, the valence bands have maxima at a point near k = (0, 0, 0.33) (2 valleys), at the zone-boundary point k = (0.5, 0, 0.5) (one valley, 0.01 eV lower), at the zone-boundary point k = (0, 0.5, 0.5) (one valley, 0.04 eV lower), at the zone-boundary point k = (0.5, 0, 0) (one valley, shared by 2 bands, 0.10 eV lower) and further off at other points. Here k is in the reciprocal axes of the conventional cell. Valleys with a barrier of under 15 meV between them count as one. Where two bands cross, the interpolation can make the crossing look like a valley.", "The sums count the calculated bands' states within 1.2 eV of the band edges, with BoltzTraP2's limit on the Fermi function's argument (fd._FD_XMAX) set to 60. For the second set, our script finds the mean squared velocity at each energy in bins of 0.005 meV, on up to eight randomly shifted k-meshes.", "BoltzTraP2 interpolated the bands from 254 k-points that symmetry leaves distinct, and misses further points near the edges by about 2 meV. The crystal's lattice planes lie up to 8.9 Å apart, so each k-point near a band edge was put on a line of 12 across the zone, at right angles to those planes. As a check, the sums were repeated with lines of half as many, and with a Fourier series that is smoother from one line to the next, each time with other random shifts. That changes the given tables of Seebeck coefficients and conductivities by 4% or less, with a coefficient's size taken as at least 86 μV/K and at most 500.", "The highest power factor is sought among the dopings of 10¹⁷ to 10²¹ per cm³ that give the coefficient the carriers' own sign, and leave the Fermi level within 0.5 eV of the gap. At 300, 600 and 900 K it is still rising at one of those limits.", "The remaining notes are on the crystal's structure and ground state.", "Learned potentials relaxed some other structures of this formula and put them higher, and DFT didn't calculate them, so one may still be lower."]}, "run_times": {"this_property": ["r²SCAN+SOC single point with band energies, 8 runs (24 atoms, 36 k-points): from 15 s (bands at 4 k-points) to 1.8 min (bands at 60 k-points) on 16 vCPUs, summing to 7.5 min.", "Gaussian-process model of a hybrid's correction to the bands, 3 runs: 1 to 2 s each on 4 vCPUs (AMD EPYC), summing to 4 s.", "HSE06+SOC single point with band energies, 3 runs (24 atoms, 12 k-points, light settings): from 1.8 min (bands at 9 k-points) to 2.2 min (bands at 12 k-points) on 32 vCPUs (AMD EPYC), summing to 6.1 min.", "BoltzTraP2, band interpolation and Boltzmann transport, 3 runs (24 atoms, 21 bands): from 44 s (170 irreducible k-points) to 49 s (254 irreducible k-points) on 4 vCPUs (Intel Xeon), summing to 2.4 min.", "BoltzTraP2, band interpolation and search for valleys (24 atoms, 21 bands, 79 irreducible k-points): 4 s on 4 vCPUs (Intel Xeon).", "Together these used 5.4 vCPU-hours."]}}